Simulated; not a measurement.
{"formula": "Sc3Mg2In3", "space_group": "Immm", "property": "orbital make-up of the electronic states", "method": {"name": "r²SCAN, with Löwdin's projections of the states", "program": "our DFT code", "known_error": "In our tests on 61 crystals, our DFT code and VASP agreed within 0.05 eV on a centre and 1 point on a share nine times in ten, but another choice of orbitals often changes a share by 10 to 60% of itself, and typically moves a centre by 0.1 eV, or by 0.3 for an early metal's d and 0.7 for a metal's p."}, "notes": ["Our DFT code projects the states on free atoms' orbitals, made orthogonal by Löwdin's method, and our own script averages over energy, so counts and shares are approximate.", "A shell's centre is the mean energy of the middle 80% of its filled states, over all its element's atoms, and its marks are the means around their 10% and 90% points. Its count includes its share of the bonds, so a formally empty shell has one too.", "Energies are from the Fermi level, and states are counted down to −17 eV. A shell may have gaps between its marks, so its centre is a mean and needn't be a level. Weight in a distant band can pull a mark far out, and the centre too.", "Densities of states are of both spins, and are converged to about 5%, except beside narrow peaks and in dips. Those at the Fermi level are averaged over about 0.1 eV, so beside a steep edge they take in its tail.", "The rest of the states lies in shells that aren't named, such as most elements' outer s, or in no orbital, as between the atoms. Most metals' empty p shells aren't projected on, so their neighbours' counts and shares take in part of that weight.", "The d shell of Sc is wide enough to take in part of the neighbours' states, so its weight in the filled states and at the Fermi level can be too high.", "These states are calculated without spin–orbit coupling, which would split In 5p.", "The remaining notes are on the crystal's structure and ground state.", "r²SCAN can give a metal moments that are too large, or that the real one lacks, and can choose the wrong order."], "structure": {"cell": {"a": 4.403, "b": 4.553, "c": 17.92}, "sites": [["Sc", "2a", 0, 0, 0], ["Sc", "4j", 0.5, 0, 0.3801], ["Mg", "4i", 0, 0, 0.2481], ["In", "2c", 0.5, 0.5, 0], ["In", "4j", 0.5, 0, 0.1329]], "relaxed_in": "r²SCAN", "starting_structure": "a calculated one from the Alexandria database"}, "values": {"filled_shells": {"Sc 3d": {"electrons_per_atom": 1.9, "centre_eV": -1.31, "lower_mark_eV": -4.3, "upper_mark_eV": -0.2}, "In 5s": {"electrons_per_atom": 1.3, "centre_eV": -5.83, "lower_mark_eV": -7.7, "upper_mark_eV": -2.4}, "In 5p": {"electrons_per_atom": 2.8, "centre_eV": -2.44, "lower_mark_eV": -5.6, "upper_mark_eV": -0.7}}, "states_at_the_fermi_level_per_eV_per_atom": 0.55, "mean_states_per_eV_per_atom_in_ranges_from_the_fermi_level": {"−1.5 to 0 eV": 0.59, "−0.3 to 0 eV": 0.61, "0 to 0.3 eV": 0.56, "0 to 1.5 eV": 0.73}, "shares_at_the_fermi_level_percent": {"Sc 3d": 60, "In 5p": 18, "In 5s": 3, "the rest": 19}, "states_at_the_fermi_level_per_eV_per_atom_of_its_element": {"Sc 3d": 0.88, "In 5s": 0.038, "In 5p": 0.26}}, "ground_state": {"method": "r²SCAN", "program": "our DFT code", "energy_above_hull_meV_per_atom": 84, "magnetic_order": "antiferromagnetic"}, "notes_on_the_results": {"notes": ["Within 1.5 eV of the Fermi level the density of states, per eV and atom and averaged over about 0.1 eV, is highest (0.92) at the upper end of that range. Within 1.5 eV of the Fermi level it is lowest (0.53) at −1.20 eV."]}, "run_times": {"this_property": ["Our DFT code, r²SCAN single point with density of states (16 atoms, 256 k-points, 1,800-point k-mesh for the density of states, spin-polarised): 2.8 min on 16 vCPUs (Intel Xeon)."]}}